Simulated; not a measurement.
{"material": "amorphous Al₀.₇Zr₀.₃O₁.₂N₀.₃ on Ge", "family": "amorphous insulators on silicon, germanium and other cubic channels", "design": {"channel": "Ge", "host": "Al", "guest": "Zr", "share": 0.3, "nitrogen": 0.2}, "what": "one cell of amorphous Al₀.₇Zr₀.₃O₁.₂N₀.₃", "formula": "Al32Zr14N14O55", "method": "Quenched from the melt with the learned potential PET-MAD, which also gave the vibrations, and relaxed with its cell in r²SCAN (our DFT code). The gap with vibrations is from one snapshot, so its difference from the gap at rest is noisy. A gap is at Γ. It passes over one filled level for every 20 anions, and up to as many empty ones that are spread over fewer than ten atoms. The optical permittivity is from r²SCAN in VASP.", "check_against_measurements": {"summary": "This method failed its check, against internal photoemission from one group on 12 channels and photoemission from seven groups on silicon. Between channels, a change in the insulator's conduction edge over the channel's valence edge was 0.68 eV off (root mean square), where 0.5 was allowed and predicting no change gives 0.70. A change of insulator was 0.69 eV off for electrons, against 0.64, and 0.87 for holes, against 0.92. Without silica, both were about twice as far off as predicting no change. Against internal photoemission, the conduction edges of insulators other than silica lay 0.5 eV too low on silicon, on average, and 0.5 eV too high on germanium. Barriers for holes were 0.7 eV too high on average, and Al₂O₃'s and HfO₂'s on silicon 0.9 to 2.3 eV too high. Nine of the alloy channels weren't compared, SiGe among them. The channel's gap, which the barrier for electrons subtracts, is unchecked, as are the density, the permittivity and the bonds.", "properties": {}}, "caveats": ["By our own rule, a cell is partly crystallised if its cations' strongest Bragg peak is over half a perfect crystal's. Glassy ones have 0.15 to 0.4 of it, and some lie between.", "The hybrid's gaps of these glasses can miss those of real films by about 2 eV either way. Silica's is 9.9 eV against a measured 8.9 (Afanas'ev and Stesmans, 2000)."], "quench_ps": 13.8, "partly_crystallised": false, "density_g_cm3": 3.677, "optical_permittivity_zz": 3.584, "gap_ev": {"r2scan": 3.314, "hse06": 4.04, "dielectric_dependent_pbe0": 5.049, "dielectric_dependent_pbe0_with_vibrations": 5.065}, "cations": {"Al": {"anions_around": 4.219, "median_bond_angstrom": 1.813}, "Zr": {"anions_around": 6.143, "median_bond_angstrom": 2.147}}, "largest_force_left_ev_angstrom": 0.025, "structure_from_learned_potential": {"lattice_angstrom": [[11.325, 0.0, 0.0], [0.0, 11.325, 0.0], [0.0, 0.0, 11.325]], "sites_fractional": [["Zr", 0.2365, 0.9761, 0.2854], ["Al", 0.3166, 0.7043, 0.2875], ["Al", 0.2583, 0.7017, 0.5745], ["Al", 0.9161, 0.0106, 0.9119], ["Al", 0.6674, 0.8174, 0.8098], ["O", 0.2214, 0.9912, 0.464], ["O", 0.3163, 0.034, 0.707], ["N", 0.1806, 0.4051, 0.3489], ["Al", 0.845, 0.2467, 0.2696], ["Zr", 0.4501, 0.9328, 0.7915], ["O", 0.7643, 0.4858, 0.8636], ["O", 0.0503, 0.4845, 0.1038], ["Al", 0.6985, 0.8656, 0.3372], ["O", 0.7209, 0.1048, 0.5758], ["O", 0.9783, 0.8738, 0.8397], ["O", 0.9419, 0.7827, 0.1613], ["O", 0.3125, 0.298, 0.749], ["O", 0.7079, 0.8195, 0.9583], ["O", 0.2846, 0.1624, 0.3167], ["Al", 0.3115, 0.1549, 0.8017], ["O", 0.6321, 0.3744, 0.5399], ["Al", 0.6361, 0.4096, 0.8942], ["Al", 0.4152, 0.402, 0.7016], ["Al", 0.4501, 0.6202, 0.8098], ["O", 0.1866, 0.652, 0.2112], ["O", 0.4352, 0.1117, 0.8824], ["Zr", 0.7813, 0.7138, 0.0988], ["N", 0.3168, 0.0461, 0.1037], ["O", 0.6028, 0.6763, 0.131], ["Al", 0.9153, 0.7341, 0.812], ["O", 0.1523, 0.8127, 0.6036], ["Al", 0.5954, 0.0093, 0.5664], ["Al", 0.8441, 0.2663, 0.8103], ["O", 0.8893, 0.6788, 0.9526], ["O", 0.428, 0.6042, 0.2553], ["N", 0.6279, 0.9674, 0.745], ["N", 0.6576, 0.8672, 0.5052], ["Zr", 0.0413, 0.8944, 0.5012], ["O", 0.1771, 0.2772, 0.129], ["Zr", 0.1939, 0.5586, 0.0349], ["O", 0.0936, 0.0812, 0.2394], ["Al", 0.3804, 0.2035, 0.4424], ["O", 0.7362, 0.2965, 0.1712], ["Al", 0.3486, 0.887, 0.0505], ["Al", 0.4602, 0.0795, 0.031], ["N", 0.3751, 0.4574, 0.5604], ["O", 0.7483, 0.7053, 0.3134], ["O", 0.7817, 0.0325, 0.9911], ["N", 0.3665, 0.6481, 0.958], ["Al", 0.2619, 0.729, 0.8611], ["Al", 0.0515, 0.7201, 0.2542], ["O", 0.3376, 0.7388, 0.4398], ["O", 0.098, 0.3989, 0.6257], ["O", 0.3159, 0.6706, 0.7247], ["O", 0.9676, 0.3402, 0.8826], ["O", 0.328, 0.4585, 0.1036], ["Al", 0.782, 0.0393, 0.7044], ["Zr", 0.1128, 0.2084, 0.3863], ["O", 0.8104, 0.232, 0.4197], ["O", 0.7205, 0.2695, 0.9218], ["O", 0.4407, 0.3199, 0.3528], ["O", 0.6238, 0.4959, 0.2896], ["O", 0.4271, 0.8647, 0.6034], ["N", 0.2705, 0.8845, 0.9048], ["N", 0.8852, 0.1126, 0.796], ["Zr", 0.9961, 0.5621, 0.5889], ["O", 0.1643, 0.5841, 0.528], ["O", 0.7851, 0.7618, 0.7268], ["Al", 0.5865, 0.6576, 0.2953], ["Al", 0.8431, 0.0816, 0.4765], ["Al", 0.7374, 0.1751, 0.0588], ["N", 0.8113, 0.534, 0.1146], ["O", 0.1753, 0.4739, 0.8813], ["O", 0.9853, 0.6119, 0.7501], ["O", 0.729, 0.8916, 0.1784], ["O", 0.9835, 0.5896, 0.3141], ["O", 0.5851, 0.4345, 0.0439], ["Al", 0.343, 0.9924, 0.5606], ["Al", 0.5079, 0.7859, 0.4782], ["Al", 0.2221, 0.4238, 0.5161], ["Zr", 0.9414, 0.9642, 0.2048], ["O", 0.8778, 0.9493, 0.5983], ["N", 0.0344, 0.9883, 0.0285], ["O", 0.8317, 0.9685, 0.3631], ["Zr", 0.4722, 0.569, 0.0787], ["O", 0.9808, 0.3166, 0.2918], ["N", 0.0829, 0.8654, 0.3215], ["N", 0.4632, 0.084, 0.5056], ["O", 0.5267, 0.7552, 0.7994], ["O", 0.3211, 0.8349, 0.1971], ["O", 0.8416, 0.3269, 0.67], ["O", 0.8613, 0.1259, 0.1742], ["Al", 0.7959, 0.814, 0.5753], ["Al", 0.104, 0.8704, 0.9378], ["Al", 0.8522, 0.6233, 0.3966], ["Zr", 0.1225, 0.3397, 0.7931], ["N", 0.5092, 0.4709, 0.808], ["O", 0.5993, 0.1013, 0.0896], ["O", 0.5593, 0.6372, 0.4612], ["O", 0.1766, 0.1774, 0.8777], ["N", 0.9172, 0.7249, 0.5094], ["O", 0.2407, 0.2523, 0.5111], ["O", 0.5427, 0.8139, 0.3214], ["Al", 0.0476, 0.4543, 0.2593], ["Al", 0.6916, 0.4427, 0.1622], ["O", 0.0032, 0.0936, 0.4713], ["O", 0.4977, 0.9217, 0.0013], ["Al", 0.661, 0.9459, 0.0469], ["Zr", 0.302, 0.3421, 0.2357], ["Al", 0.7829, 0.3485, 0.533], ["Zr", 0.1611, 0.1253, 0.0529], ["Zr", 0.5209, 0.4603, 0.4493], ["Zr", 0.9012, 0.5019, 0.966], ["O", 0.1281, 0.7105, 0.9448], ["O", 0.853, 0.4893, 0.4846]]}, "structure_after_r2scan": {"lattice_angstrom": [[11.283, 0.218, -0.005], [0.218, 11.484, 0.072], [-0.005, 0.072, 11.216]], "sites_fractional": [["Zr", 0.2358, 0.9774, 0.2849], ["Al", 0.3123, 0.7088, 0.288], ["Al", 0.256, 0.699, 0.5731], ["Al", 0.916, 0.0074, 0.9133], ["Al", 0.6687, 0.8159, 0.8112], ["O", 0.2181, 0.9925, 0.4649], ["O", 0.3146, 0.0375, 0.7049], ["N", 0.1763, 0.4004, 0.348], ["Al", 0.8443, 0.2479, 0.2693], ["Zr", 0.4476, 0.9326, 0.7917], ["O", 0.7663, 0.4862, 0.8653], ["O", 0.0552, 0.4866, 0.1042], ["Al", 0.6954, 0.8653, 0.3389], ["O", 0.7169, 0.1006, 0.5745], ["O", 0.9777, 0.8716, 0.8435], ["O", 0.9385, 0.785, 0.1649], ["O", 0.3132, 0.3024, 0.7525], ["O", 0.7111, 0.8216, 0.9605], ["O", 0.2837, 0.1614, 0.3163], ["Al", 0.3107, 0.1579, 0.7973], ["O", 0.6339, 0.3776, 0.5365], ["Al", 0.6397, 0.4102, 0.891], ["Al", 0.4146, 0.4025, 0.7009], ["Al", 0.4574, 0.6185, 0.807], ["O", 0.1864, 0.6565, 0.2099], ["O", 0.4332, 0.1097, 0.8799], ["Zr", 0.7813, 0.7121, 0.1027], ["N", 0.3135, 0.0465, 0.1009], ["O", 0.6016, 0.6778, 0.1292], ["Al", 0.9213, 0.7328, 0.8177], ["O", 0.1498, 0.8109, 0.6081], ["Al", 0.5952, 0.0053, 0.5674], ["Al", 0.8468, 0.2611, 0.811], ["O", 0.8924, 0.6741, 0.9576], ["O", 0.4275, 0.6105, 0.2585], ["N", 0.6271, 0.965, 0.7454], ["N", 0.6584, 0.8638, 0.5064], ["Zr", 0.0424, 0.8993, 0.5032], ["O", 0.1785, 0.2772, 0.1223], ["Zr", 0.1951, 0.5623, 0.0345], ["O", 0.0922, 0.0835, 0.2401], ["Al", 0.3817, 0.2027, 0.4403], ["O", 0.7309, 0.2959, 0.1717], ["Al", 0.3501, 0.8906, 0.0498], ["Al", 0.4577, 0.0799, 0.0306], ["N", 0.3727, 0.4524, 0.5562], ["O", 0.7455, 0.7036, 0.3127], ["O", 0.7843, 0.0299, 0.9973], ["N", 0.3692, 0.6417, 0.9543], ["Al", 0.2675, 0.7289, 0.858], ["Al", 0.0504, 0.7215, 0.2582], ["O", 0.333, 0.7434, 0.4404], ["O", 0.0973, 0.4009, 0.6237], ["O", 0.3217, 0.6691, 0.7208], ["O", 0.9671, 0.3333, 0.8865], ["O", 0.3304, 0.4616, 0.109], ["Al", 0.7796, 0.0368, 0.7063], ["Zr", 0.112, 0.2076, 0.3895], ["O", 0.811, 0.2347, 0.4216], ["O", 0.7213, 0.2682, 0.9207], ["O", 0.4392, 0.3183, 0.3511], ["O", 0.6202, 0.4977, 0.2854], ["O", 0.4291, 0.8664, 0.605], ["N", 0.2762, 0.882, 0.9017], ["N", 0.8849, 0.108, 0.7945], ["Zr", 0.9977, 0.5665, 0.5888], ["O", 0.1651, 0.5847, 0.5259], ["O", 0.79, 0.7615, 0.7302], ["Al", 0.5839, 0.6602, 0.2957], ["Al", 0.8405, 0.0832, 0.4758], ["Al", 0.7355, 0.1745, 0.0602], ["N", 0.8148, 0.5308, 0.1191], ["O", 0.1673, 0.4749, 0.8844], ["O", 0.989, 0.6105, 0.7524], ["O", 0.7245, 0.8912, 0.1816], ["O", 0.9848, 0.5908, 0.3137], ["O", 0.5888, 0.4393, 0.0406], ["Al", 0.3428, 0.9933, 0.5586], ["Al", 0.5094, 0.786, 0.4813], ["Al", 0.2201, 0.4213, 0.5132], ["Zr", 0.9398, 0.9639, 0.205], ["O", 0.878, 0.9462, 0.6004], ["N", 0.038, 0.9868, 0.0294], ["O", 0.8288, 0.9709, 0.3633], ["Zr", 0.4728, 0.5692, 0.0834], ["O", 0.9778, 0.3172, 0.2892], ["N", 0.0831, 0.8671, 0.3211], ["N", 0.4626, 0.0798, 0.5024], ["O", 0.5305, 0.7525, 0.8018], ["O", 0.3187, 0.8366, 0.1948], ["O", 0.8438, 0.3244, 0.6707], ["O", 0.862, 0.1286, 0.1741], ["Al", 0.7991, 0.8138, 0.5776], ["Al", 0.1086, 0.8715, 0.9357], ["Al", 0.8524, 0.6231, 0.3963], ["Zr", 0.1213, 0.3437, 0.7943], ["N", 0.5143, 0.469, 0.7993], ["O", 0.5969, 0.1031, 0.0872], ["O", 0.5561, 0.6358, 0.4628], ["O", 0.1751, 0.1782, 0.8737], ["N", 0.9176, 0.7238, 0.5067], ["O", 0.2407, 0.2492, 0.5124], ["O", 0.54, 0.8153, 0.3236], ["Al", 0.0425, 0.4532, 0.2588], ["Al", 0.6937, 0.4431, 0.1608], ["O", 0.0009, 0.0927, 0.4732], ["O", 0.4992, 0.9241, 0.003], ["Al", 0.6616, 0.9474, 0.0474], ["Zr", 0.2991, 0.3379, 0.2323], ["Al", 0.7864, 0.3533, 0.5327], ["Zr", 0.1558, 0.1271, 0.0506], ["Zr", 0.5179, 0.4612, 0.4455], ["Zr", 0.9041, 0.4987, 0.9675], ["O", 0.1326, 0.7141, 0.9397], ["O", 0.855, 0.4906, 0.485]]}, "run_times": ["r²SCAN and HSE06 on the channel's crystal in our DFT code (8 atoms): 44 s on 16 vCPUs (Intel Xeon).", "melt, quench and vibrations of the glass with PET-MAD, 6 runs (115 atoms): 2,243 to 3,361 s each on 4 vCPUs (AMD EPYC).", "r²SCAN relaxation of the glass in our DFT code, 6 runs (115 atoms): 124 to 427 s each on 16 vCPUs (AMD EPYC).", "levels of the glass in our DFT code, once with HSE06 and twice with dielectric-dependent PBE0, 6 runs (115 atoms): 169 to 324 s each on 16 vCPUs (AMD EPYC, Intel Xeon).", "melt and quench of the insulator on the channel with PET-MAD, 10 runs (245 atoms): 569 to 1,751 s each on 16 vCPUs (AMD EPYC, Intel Xeon).", "r²SCAN relaxation of the stack in our DFT code, 10 runs (245 atoms): 228 to 1,145 s each on 16 vCPUs (AMD EPYC, Intel Xeon)."]}